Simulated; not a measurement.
{"formula": "Ba8RhP3Br4", "space_group": "R-3m", "property": "spin–orbit splittings at the band edges", "method": {"name": "r²SCAN with spin–orbit coupling", "program": "dft", "known_error": "In our tests on 11 semiconductors with no atom heavier than tellurium, r²SCAN's split-off energies were typically 5% under the measured ones (in Carrier and Wei, arXiv:cond-mat/0403409), while its gaps are usually too narrow, and its spin splittings have had only one test against measurement (Sakano et al., arXiv:1205.3005)."}, "notes": ["The bands, and so the gap, were made self-consistent with spin–orbit coupling, with no atom moved.", "The crystal has an inversion, which with time reversal keeps every level twofold, so no band's spins are split.", "Coordinates of k are in the reciprocal axes of the conventional cell.", "The remaining notes are on the crystal's structure and ground state.", "In our tests on compounds of Rh, Ir, Pd, Pt or Au with oxygen or a halogen, the gap in r²SCAN+rVV10 was typically 30 to 50% narrower than HSE06's, which may itself be too wide."], "values": {"r²SCAN_gap_without_the_coupling_eV": 1.71, "r²SCAN_gap_with_the_coupling_eV": 1.7, "valence_top_at": "zone-boundary point k = (0.5, 0, 0.5)", "conduction_bottom_at": "Γ", "valence_spin_splitting_meV": 0, "valence_spin_splitting_coefficient_α_eV_Å": 0, "conduction_spin_splitting_meV": 0, "conduction_spin_splitting_coefficient_α_eV_Å": 0}, "structure": {"cell": {"a": 9.244, "c": 23.436}, "sites": [["Ba", "6c", 0, 0, 0.261], ["Ba", "18h", 0.1637, 0.8363, 0.0703], ["Rh", "3a", 0, 0, 0], ["P", "9e", 0.5, 0, 0], ["Br", "3b", 0, 0, 0.5], ["Br", "9d", 0.5, 0, 0.5]], "relaxed_in": "r²SCAN+rVV10", "starting_structure": "a calculated one from the Alexandria database"}, "ground_state": {"method": "r²SCAN+rVV10", "program": "dft", "energy_above_hull_meV_per_atom": 0, "magnetic_order": "none"}, "notes_on_the_results": {"notes": ["Without the coupling, the conduction edge at Γ has three levels within 45 meV. With it, the second pair of levels there lies 11 meV higher than the first, and the third 59 meV higher. The closest fit to one threefold level has a split-off energy of 29 meV. That doesn't count as a value, since unrelated levels can fit so small an energy by chance.", "Without the coupling, the valence edge isn't a threefold level that lies clear of the other bands, so it gets no split-off energy."]}, "run_times": {"this_property": ["r²SCAN single point, 2 runs (16 atoms): 7 s (16 k-points) and 13 s (4×4×4 k-mesh) on 4 vCPUs (AMD EPYC).", "r²SCAN single point with band energies (16 atoms, 16 k-points, bands at 30 k-points): 9 s on 16 vCPUs (AMD EPYC).", "r²SCAN single point with band energies (16 atoms, 16 k-points, bands at 21 k-points): 22 s on 4 vCPUs (AMD EPYC).", "r²SCAN+SOC single point with band energies (16 atoms, 16 k-points, with a search for the band edges over many further k-points): 13 s on 16 vCPUs (AMD EPYC).", "Together these used 8.7 vCPU-minutes."]}}